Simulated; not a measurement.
{"formula": "C7H16ClNO4", "space_group": "P2_1", "property": "band gap", "method": {"name": "HSE06, without phonons or spin–orbit coupling, but for the values that name the coupling", "program": "dft", "known_error": "In our tests on crystals of molecules or rare-gas atoms, HSE06's gap was 2 to 4.6 eV narrower than our G₀W₀'s and 3.8 narrower than one measured band gap, though 0.3 above one edge of absorption."}, "notes": ["Coordinates of k are in the reciprocal axes of the conventional cell."], "values": {"band_gap_eV": 7.25, "gap_type": "indirect", "valence_top_at": "zone-boundary point k = (0.5, 0.5, −0.5)", "conduction_bottom_at": "zone-boundary point k = (0.5, 0, −0.5)", "least_direct_gap_eV": 7.33, "least_direct_gap_at": "zone-boundary point k = (0.5, 0, −0.5)", "band_gap_with_spin_orbit_eV": 7.25}, "structure": {"cell": {"a": 6.918, "b": 7.233, "c": 9.313, "beta": 91.79}, "sites": [["C", "2a", 0.0257, 0, 0.3098], ["C", "2a", 0.0583, 0.6871, 0.7336], ["C", "2a", 0.1368, 0.6994, 0.2061], ["C", "2a", 0.2253, 0.0216, 0.3832], ["C", "2a", 0.2708, 0.6799, 0.7754], ["C", "2a", 0.3307, 0.8376, 0.406], ["C", "2a", 0.3408, 0.7337, 0.2654], ["H", "2a", 0.0244, 0.2429, 0.1777], ["H", "2a", 0.0363, 0.7813, 0.6429], ["H", "2a", 0.0984, 0.3597, 0.8646], ["H", "2a", 0.0694, 0.4273, 0.617], ["H", "2a", 0.0512, 0.6218, 0.2822], ["H", "2a", 0.1161, 0.9523, 0.1019], ["H", "2a", 0.1413, 0.6256, 0.1044], ["H", "2a", 0.2489, 0.7531, 0.4812], ["H", "2a", 0.3037, 0.1951, 0.5345], ["H", "2a", 0.3146, 0.1095, 0.3152], ["H", "2a", 0.3206, 0.8182, 0.8049], ["H", "2a", 0.354, 0.6288, 0.6852], ["H", "2a", 0.4261, 0.5669, 0.9339], ["H", "2a", 0.4223, 0.8158, 0.1888], ["H", "2a", 0.4694, 0.0512, 0.7893], ["H", "2a", 0.4824, 0.4388, 0.4478], ["O", "2a", 0.1966, 0.108, 0.5171], ["O", "2a", 0.2936, 0.5578, 0.8949], ["O", "2a", 0.4348, 0.5604, 0.2857], ["O", "2a", 0.4787, 0.3684, 0.538], ["N", "2a", 0.0395, 0.8797, 0.1789], ["Cl", "2a", 0.293, 0.1091, 0.9714]], "relaxed_in": "r²SCAN+rVV10", "starting_structure": "a measured one from the Crystallography Open Database"}, "ground_state": {"method": "r²SCAN+rVV10", "program": "dft", "energy_above_hull_meV_per_atom": 153, "band_gap_eV": 6.06, "magnetic_order": "none"}, "notes_on_the_results": {"notes": ["Spin–orbit coupling doesn't change the gap in r²SCAN on this structure, and so is taken not to change HSE06's."]}, "run_times": {"this_property": ["HSE06 single point with band energies (58 atoms, 12 k-points, bands at 7 k-points): 63 s on 16 vCPUs (Intel Xeon).", "r²SCAN single point, 2 runs (58 atoms): 14 s (24 k-points) and 57 s (100 k-points) on 16 vCPUs (Intel Xeon).", "r²SCAN single point with band energies, 3 runs (58 atoms, 24 k-points): from 16 s (bands at 70 k-points) to 27 s (bands at 39 k-points) on 16 vCPUs, summing to 59 s.", "r²SCAN+SOC single point with band energies (58 atoms, 24 k-points, with a search for the band edges over many further k-points): 69 s on 16 vCPUs (AMD EPYC).", "Together these used 70 vCPU-minutes.", "Of these, the runs added for a study of the band edges with spin–orbit coupling (methods run: r²SCAN, r²SCAN+SOC) used 53 vCPU-minutes.", "A calculation may also rest on runs that weren't added for it."]}}